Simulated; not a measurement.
{"formula": "Ga2Te3", "space_group": "Cc", "property": "band gap", "method": {"name": "HSE06, without phonons or spin–orbit coupling, but for the values that name the coupling", "program": "dft", "known_error": "In our tests on 150 semiconductors to which it gave 1 to 4 eV, HSE06 missed the measured gap by 0.3 eV on average, and was up to about 1 eV too narrow in ionic ones."}, "notes": ["HSE06's band edges were sought on its k-mesh, at points where the ground state's bands lie at or near their edges, and where its own levels pointed to a narrower gap. So a place that symmetry doesn't fix is usually taken from those bands, and is only rough.", "The change that spin–orbit coupling makes to the gap is from HSE06 made self-consistent with it.", "In our tests on 16 gaps under 4 eV, HSE06 with the coupling was 0.2 eV narrower than measured on average, and it can be 1 eV narrower in an ionic crystal.", "Coordinates of k are in the reciprocal axes of the conventional cell."], "values": {"band_gap_eV": 1.35, "gap_type": "indirect", "valence_top_at": "Γ", "conduction_bottom_at": "near k = (0.36, 1, −0.35)", "least_direct_gap_eV": 1.51, "least_direct_gap_at": "Γ", "band_gap_with_spin_orbit_eV": 1.14, "least_direct_gap_with_spin_orbit_eV": 1.3}, "measured": ["Measured on Ga2Te3 (F-43m): band gap 1.3 eV.", "Measured on Ga2Te3 (sphalerite, F-43m): band gap 1.35 eV (298 K).", "Measured on Ga2Te3 (F-43m): band gap 1.08 eV (optical absorption edge)."], "structure": {"cell": {"a": 7.231, "b": 12.634, "c": 7.21, "beta": 108.83}, "sites": [["Ga", "4a", 0, 0.0866, 0], ["Ga", "4a", 0.0283, 0.2497, 0.5032], ["Te", "4a", 0.1275, 0.4176, 0.3581], ["Te", "4a", 0.1384, 0.2637, 0.8915], ["Te", "4a", 0.1697, 0.0772, 0.3873]], "relaxed_in": "r²SCAN+rVV10", "starting_structure": "a calculated one from the Materials Project"}, "ground_state": {"method": "r²SCAN+rVV10", "program": "dft", "energy_above_hull_meV_per_atom": 0, "band_gap_eV": 0.94, "band_gap_with_spin_orbit_eV": 0.78, "magnetic_order": "none"}, "run_times": {"this_property": ["HSE06 single point with band energies, 2 runs (10 atoms): 30 s (18 k-points, bands at 2 k-points) and 67 s (60 k-points, bands at 5 k-points) on 16 vCPUs (AMD EPYC).", "HSE06+SOC single point with band energies (10 atoms, 18 k-points, bands at 2 k-points): 2.3 min on 32 vCPUs (AMD EPYC).", "Together these used 1.7 vCPU-hours."]}}